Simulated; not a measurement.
{"formula": "LaCu3", "space_group": "Pnma", "property": "plasma frequency and Fermi velocity", "method": {"name": "r²SCAN", "program": "The DFT code and BoltzTraP2 26.3.1", "known_error": "In our tests on 28 metals, its plasma frequencies missed the measured ones by 13% in the median and were mostly too high, most of all in the magnets Fe and FeSn, at 1.7 and 2.6 times the measured."}, "notes": ["BoltzTraP2 interpolated the bands from 2250 irreducible k-points. The sums over the Fermi surface are at 300 K, without spin–orbit coupling. The plasma frequency is Drude's, unscreened. All electrons are taken to have one mean free path λ, which isn't calculated. Correlations that make electrons heavier are left out."], "caution": "The crystal's structure or ground state is in some doubt; see the notes after the results.", "values": {"plasma_frequency_eV": 2.36, "rms_fermi_velocity_1e5_m_per_s": 2.76, "resistivity_times_mean_free_path_1e-16_ohm_m2": 27.3, "lowest_plasma_frequency_eV": 2.24, "highest_plasma_frequency_eV": 2.55, "resistivity_times_mean_free_path_along_best_axis_1e-16_ohm_m2": 23.9, "resistivity_times_mean_free_path_along_worst_axis_1e-16_ohm_m2": 30.3}, "structure": {"cell": {"a": 7.521, "b": 6.791, "c": 5.494}, "sites": [["La", "4c", 0.0454, 0.25, 0.1259], ["Cu", "4c", 0.3709, 0.25, 0.8416], ["Cu", "8d", 0.1584, 0.0632, 0.5808]], "relaxed_in": "r²SCAN", "starting_structure": "a calculated one from the Alexandria database"}, "ground_state": {"method": "r²SCAN", "program": "dft", "energy_above_hull_meV_per_atom": 23, "magnetic_order": "none"}, "notes_on_the_results": {"notes": ["The plasma frequency is 2.55 eV along b, 2.26 along c and 2.24 along a, with a root mean square of 2.36. On their own k-mesh, these sums have 0.49 states per eV and atom at the Fermi level.", "The resistivity times λ is 23.9 × 10⁻¹⁶ Ω m² along b, 28.4 along a and 30.3 along c, with a harmonic mean of 27.3.", "The remaining notes are on the crystal's structure and ground state.", "Learned potentials relaxed some other structures of this formula and put them higher, and DFT didn't calculate them, so one may still be lower."]}, "run_times": {"this_property": ["r²SCAN single point with band energies, 13 runs (16 atoms, 160 k-points): from 27 s (bands at 563 k-points) to 62 s (bands at 441 k-points) on 16 vCPUs, summing to 8.8 min.", "BoltzTraP2, band interpolation and Boltzmann transport, 5 runs (16 atoms, 8 bands): from 4 s (60 irreducible k-points) to 51 s (2,250 irreducible k-points) on 4 vCPUs (AMD EPYC), summing to 73 s.", "Together these used 2.4 vCPU-hours."]}}